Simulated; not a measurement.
{"formula": "Ti5VZn2", "space_group": "I4/mmm", "property": "plasma frequency and Fermi velocity", "method": {"name": "r²SCAN", "program": "The DFT code and BoltzTraP2 26.3.1", "known_error": "In our tests on 28 metals, its plasma frequencies missed the measured ones by 13% in the median and were mostly too high, most of all in the magnets Fe and FeSn, at 1.7 and 2.6 times the measured."}, "notes": ["BoltzTraP2 interpolated the bands from 975 irreducible k-points. The sums over the Fermi surface are at 300 K, without spin–orbit coupling. The plasma frequency is Drude's, unscreened. All electrons are taken to have one mean free path λ, which isn't calculated. Correlations that make electrons heavier are left out.", "These are the figures of the magnetic order that is given, and can change much with that order.", "The remaining notes are on the crystal's structure and ground state.", "r²SCAN can give a metal moments that are too large, or that the real one lacks, and can choose the wrong order."], "values": {"plasma_frequency_eV": 3.73, "rms_fermi_velocity_1e5_m_per_s": 3.39, "resistivity_times_mean_free_path_1e-16_ohm_m2": 12.9, "lowest_plasma_frequency_eV": 2.64, "highest_plasma_frequency_eV": 4.17, "resistivity_times_mean_free_path_along_best_axis_1e-16_ohm_m2": 10.5, "resistivity_times_mean_free_path_along_worst_axis_1e-16_ohm_m2": 24.1, "spin_polarisation_of_current_percent": 29}, "structure": {"cell": {"a": 3.875, "c": 17.158}, "sites": [["Ti", "2a", 0, 0, 0], ["Ti", "8g", 0, 0.5, 0.1312], ["V", "2b", 0, 0, 0.5], ["Zn", "4e", 0, 0, 0.2498]], "relaxed_in": "r²SCAN", "starting_structure": "a calculated one from the Alexandria database"}, "ground_state": {"method": "r²SCAN", "program": "dft", "energy_above_hull_meV_per_atom": 45, "magnetic_order": "ferrimagnetic"}, "notes_on_the_results": {"notes": ["The plasma frequency is 4.17 eV in the ab plane and 2.64 along c, with a root mean square of 3.73.", "The resistivity times λ is 10.5 × 10⁻¹⁶ Ω m² in the ab plane and 24.1 along c, with a harmonic mean of 12.9.", "The mean plasma frequency is 3.00 eV for the majority spin and 2.22 eV for the minority spin, which add in squares. In these sums the two spins have 0.45 and 0.30 states per eV and atom, with root-mean-square velocities of 3.50 and 3.21 × 10⁵ m/s. With one relaxation time, the current's spin polarisation is 29%, in favour of the majority spin."]}, "run_times": {"this_property": ["r²SCAN single point with band energies, 7 runs (8 atoms, 784 k-points, spin-polarised): from 12 s (bands at 65 k-points) to 24 s (bands at 975 k-points) on 16 vCPUs (AMD EPYC), summing to 2.2 min.", "BoltzTraP2, band interpolation and Boltzmann transport, 4 runs (8 atoms, 14 bands): from 6 s (387 irreducible k-points) to 13 s (975 irreducible k-points) on 4 vCPUs (AMD EPYC), summing to 33 s.", "Together these used 37 vCPU-minutes."]}}